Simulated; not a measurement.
{"material": "amorphous Sc₀.₈Y₀.₂O₁.₅ on monolayer MoS₂", "family": "amorphous insulators on monolayer channels", "design": {"channel": "MoS2", "host": "Sc", "guest": "Y", "share": 0.2, "nitrogen": 0}, "what": "one periodic stack of amorphous Sc₀.₈Y₀.₂O₁.₅ and monolayer MoS₂, with two interfaces", "formula": "Mo12Sc37Y9H8O73S24", "method": "A stack is periodic, with one perfect trigonal prismatic sheet of 12 formula units between the two faces of a film of the insulator. The film was melted and quenched alone by the learned potential PET-MAD, with every mass set to 25 u, and four hydrogens on each face, which extra anions balance (two H₂O in an oxide). Restraints kept it within 21 Å, the anions apart, and each hydrogen on an anion near its face. That potential, with D3's dispersion, laid the sheet on the film and set the stack's height. Then r²SCAN+rVV10 relaxed its atoms for up to about eight steps at Γ, and r²SCAN at one other k-point lined up the sheet and the film's middle by the potentials at their atoms. The insulator's edges are medians over 5 cells of the glass alone, which PET-MAD quenched and r²SCAN relaxed. They are from PBE0 with 1/ε∞ of exact exchange, in one snapshot of PET-MAD's zero-point and 300 K vibrations. The sheet is cut from the 2H crystal, as r²SCAN+rVV10 relaxes that. Its edges are the free sheet's in HSE06, each moved as spin–orbit coupling moves r²SCAN's. The code is our DFT code, but for the crystal, the spin–orbit shifts and the glass's ε∞, which are VASP's. VASP is version 6.6.1, in our patched build r9 for the channel, and our patched build r10 for the permittivity. Stacks and cells of the glass are tested by their structures, with limits of our own, and those that fail are left out of the means. A stack fails if its film flew apart in the melt, if its film is polarised, if it holds a molecule of N₂, or if it partly crystallised. A cell of the glass fails for either of the last two reasons, and also counts as partly crystallised if neighbouring cations' bond-order vectors q₆ overlap by over 0.5 on average. One with a bond between two anions is also run in r²SCAN on 2×2×2 k-points, and fails unless it has a gap of at least 0.5 eV there. Any that fail several tests are counted under only one. The method's own check against measurements was made without these tests. A film counts as polarised if its ions' formal charges, such as −2 for O, add up to a dipole of over 15 e Å, or if its potential varies by over 1 eV with depth. That potential is r²SCAN's at the atoms, less the bulk glass's, averaged over each of six layers 3 Å deep, and without the part that the two surfaces share in the median of this design's films. PET-MAD gives forces in two ways, as the gradient of its energy and by a quicker direct prediction, which needn't agree with it. The glass alone was quenched with the gradient. The stacks, and the glasses in the method's own check against measurements, were quenched with the direct forces.", "check_against_measurements": {"summary": "This method failed its check, against 20 barriers for holes by photoemission on MoS₂ and WS₂ of one or more layers. A change of insulator was 1.31 eV off (root mean square), where 0.5 was allowed and predicting no change gives 1.28. The values were 1.0 eV off, and the worst, one each of TiO₂ and ZnO, 2.5 eV. Three changes of channel on silica were 0.95 eV off, against 0.57. Six conduction edges by internal photoemission were from 0.4 eV too low to 1.4 eV too high. These figures are from before hydrogen was tethered to the anions in the melt. The channel's gap, which the barrier for electrons subtracts, is unchecked, as are the density, the permittivity and the bonds.", "properties": {}}, "caveats": ["A stack has a gap if r²SCAN gives it over 0.3 eV at its one k-point. The others are averaged in, and the mean is unsound if they are the majority.", "By our own rule, a cell is partly crystallised if its cations' strongest Bragg peak is over half a perfect crystal's. Glassy ones have 0.15 to 0.4 of it, and some lie between.", "The hybrid's gaps of these glasses can miss those of real films by about 2 eV either way. Silica's is 9.9 eV against a measured 8.9 (Afanas'ev and Stesmans, 2000).", "The quick quench leaves defects in some films, such as molecules of water, or silicon with under four anions."], "caution": "Some of these results are doubtful; see the notes after them.", "this_stack": {"electron_barrier_ev": 3.266, "hole_barrier_ev": 0.545, "r2scan_gap_at_one_k_point_ev": 1.58}, "mean_of_all_stacks": {"electron_barrier_ev": 3.258, "hole_barrier_ev": 0.554, "percent_with_a_gap": 100.0}, "stacks_in_the_mean": "14 of 16", "partly_crystallised": false, "strongest_bragg_peak_of_the_cations": 0.275, "closest_pair_across_without_hydrogen": {"atoms": "S–O", "angstrom": 2.77}, "hydrogens_on_no_anion": 0, "oxygens_with_two_or_more_hydrogens": 0, "quench_ps": 14.7, "structure_from_learned_potential": {"lattice_angstrom": [[11.0, 0.0, 0.0], [-5.5, 9.526, 0.0], [0.0, 0.0, 23.292]], "sites_fractional": [["Mo", 0.1693, 0.6593, 0.0698], ["S", 0.8366, 0.3249, 0.004], ["S", 0.8368, 0.3269, 0.1378], ["Mo", 0.3378, 0.9933, 0.07], ["S", 0.0021, 0.6577, 0.0023], ["S", 0.0006, 0.6606, 0.1348], ["Mo", 0.1707, 0.1582, 0.0706], ["S", 0.8358, 0.8264, 0.002], ["S", 0.8401, 0.8258, 0.1345], ["Mo", 0.3371, 0.4931, 0.0713], ["S", 0.0049, 0.1607, 0.0038], ["S", 0.0034, 0.1583, 0.1372], ["Mo", 0.5036, 0.8263, 0.0699], ["S", 0.1702, 0.4914, 0.0046], ["S", 0.1698, 0.4938, 0.1378], ["Mo", 0.504, 0.3249, 0.0715], ["S", 0.173, 0.9951, 0.0025], ["S", 0.1696, 0.9905, 0.1362], ["Mo", 0.6706, 0.6607, 0.0697], ["S", 0.3387, 0.3257, 0.0051], ["S", 0.3365, 0.3256, 0.138], ["Mo", 0.8368, 0.9923, 0.0698], ["S", 0.5022, 0.659, 0.0036], ["S", 0.5058, 0.6619, 0.137], ["Mo", 0.6698, 0.1594, 0.071], ["S", 0.3374, 0.8265, 0.0032], ["S", 0.3382, 0.8271, 0.136], ["Mo", 0.8365, 0.4921, 0.07], ["S", 0.5049, 0.1603, 0.0041], ["S", 0.5032, 0.1585, 0.1379], ["Mo", 0.0044, 0.8264, 0.0679], ["S", 0.6691, 0.4928, 0.0046], ["S", 0.6714, 0.4949, 0.1372], ["Mo", 0.0032, 0.3262, 0.0711], ["S", 0.6697, 0.9934, 0.0036], ["S", 0.67, 0.9917, 0.1372], ["Sc", 0.0103, 0.1705, 0.6508], ["Y", 0.3192, 0.7253, 0.4297], ["O", 0.6578, 0.7679, 0.6145], ["Sc", 0.8997, 0.1214, 0.5131], ["Sc", 0.4782, 0.6015, 0.7647], ["O", 0.1389, 0.6959, 0.2465], ["O", 0.1151, 0.5322, 0.4551], ["O", 0.679, 0.157, 0.6454], ["O", 0.2947, 0.5735, 0.5641], ["O", 0.3154, 0.459, 0.9054], ["Y", 0.5631, 0.8366, 0.2678], ["Sc", 0.0398, 0.676, 0.8254], ["O", 0.8475, 0.4525, 0.7032], ["O", 0.8936, 0.0991, 0.7353], ["O", 0.3793, 0.955, 0.768], ["Sc", 0.7388, 0.288, 0.4683], ["O", 0.5874, 0.6003, 0.8407], ["O", 0.3995, 0.7045, 0.8056], ["O", 0.1404, 0.8814, 0.8645], ["O", 0.0051, 0.0085, 0.5234], ["Y", 0.5011, 0.285, 0.5844], ["Sc", 0.881, 0.8656, 0.5896], ["O", 0.2383, 0.1085, 0.4523], ["O", 0.5734, 0.2487, 0.4], ["Sc", 0.4326, 0.3007, 0.431], ["Sc", 0.2044, 0.2093, 0.5215], ["O", 0.9996, 0.7472, 0.4595], ["O", 0.2097, 0.798, 0.6712], ["O", 0.7815, 0.8679, 0.2534], ["O", 0.5263, 0.7595, 0.4683], ["O", 0.3164, 0.0576, 0.3383], ["Sc", 0.9846, 0.5818, 0.4101], ["O", 0.7251, 0.0668, 0.4689], ["Sc", 0.4623, 0.5388, 0.3382], ["O", 0.4307, 0.1786, 0.6775], ["Sc", 0.8332, 0.7903, 0.3248], ["O", 0.7587, 0.6967, 0.5263], ["Sc", 0.9882, 0.653, 0.6916], ["Sc", 0.7829, 0.6714, 0.442], ["O", 0.127, 0.2903, 0.581], ["Sc", 0.6413, 0.9476, 0.6288], ["Sc", 0.09, 0.431, 0.5306], ["Sc", 0.3635, 0.2869, 0.7359], ["O", 0.9721, 0.7714, 0.7574], ["Sc", 0.2389, 0.5206, 0.8473], ["O", 0.0371, 0.9022, 0.3101], ["O", 0.8348, 0.5512, 0.8268], ["O", 0.8773, 0.2938, 0.5355], ["O", 0.4371, 0.2394, 0.8108], ["O", 0.6095, 0.7476, 0.3422], ["Sc", 0.7736, 0.7, 0.8046], ["O", 0.6964, 0.2086, 0.7765], ["O", 0.2995, 0.3223, 0.3741], ["Sc", 0.2178, 0.5953, 0.2971], ["O", 0.3079, 0.5652, 0.373], ["O", 0.7257, 0.4311, 0.5898], ["O", 0.0688, 0.8221, 0.5768], ["Sc", 0.8388, 0.3492, 0.621], ["O", 0.1657, 0.7122, 0.3607], ["O", 0.0603, 0.4104, 0.315], ["Y", 0.5226, 0.6269, 0.5392], ["Y", 0.702, 0.9538, 0.7788], ["O", 0.8489, 0.3606, 0.389], ["O", 0.0062, 0.3459, 0.6659], ["O", 0.0018, 0.9758, 0.6631], ["Sc", 0.507, 0.0667, 0.344], ["O", 0.8468, 0.6208, 0.3596], ["Y", 0.9337, 0.3398, 0.7507], ["O", 0.5571, 0.1827, 0.5139], ["O", 0.0874, 0.2776, 0.4736], ["O", 0.289, 0.8545, 0.5001], ["O", 0.0355, 0.3515, 0.8351], ["O", 0.0244, 0.5503, 0.5852], ["O", 0.8509, 0.9041, 0.8205], ["O", 0.416, 0.3727, 0.5103], ["Sc", 0.5505, 0.1051, 0.7132], ["O", 0.8529, 0.6847, 0.6402], ["Sc", 0.2808, 0.4505, 0.6379], ["O", 0.5541, 0.9178, 0.7086], ["O", 0.2171, 0.2683, 0.6812], ["O", 0.8411, 0.0414, 0.5954], ["Sc", 0.1396, 0.3718, 0.3933], ["O", 0.1489, 0.6302, 0.8854], ["Sc", 0.1395, 0.9196, 0.5011], ["O", 0.5862, 0.4757, 0.2891], ["Sc", 0.3238, 0.7566, 0.7348], ["O", 0.5786, 0.4656, 0.7372], ["O", 0.9933, 0.1738, 0.3643], ["O", 0.4771, 0.4758, 0.6206], ["Sc", 0.204, 0.8659, 0.3033], ["O", 0.4824, 0.9433, 0.4116], ["O", 0.8104, 0.4961, 0.4733], ["Sc", 0.6896, 0.419, 0.3499], ["O", 0.6816, 0.7496, 0.7372], ["Y", 0.1367, 0.086, 0.3681], ["Sc", 0.8831, 0.6063, 0.5519], ["O", 0.6088, 0.366, 0.8844], ["Sc", 0.658, 0.6113, 0.6655], ["O", 0.5848, 0.5035, 0.4035], ["O", 0.1083, 0.6052, 0.7623], ["O", 0.8325, 0.8605, 0.4049], ["O", 0.4088, 0.898, 0.2884], ["O", 0.2785, 0.1066, 0.5718], ["Y", 0.2449, 0.7453, 0.5832], ["Sc", 0.6605, 0.3733, 0.798], ["O", 0.3287, 0.414, 0.7943], ["Sc", 0.6662, 0.9067, 0.4054], ["O", 0.6857, 0.2645, 0.2915], ["Sc", 0.8655, 0.235, 0.33], ["O", 0.397, 0.613, 0.2668], ["O", 0.6886, 0.0327, 0.3332], ["Sc", 0.2981, 0.0351, 0.8148], ["O", 0.1935, 0.0712, 0.7555], ["Sc", 0.5106, 0.9874, 0.5002], ["Sc", 0.4432, 0.4129, 0.8674], ["Y", 0.2104, 0.0032, 0.6528], ["O", 0.482, 0.8949, 0.5788], ["Sc", 0.9865, 0.9704, 0.7514], ["O", 0.3574, 0.6082, 0.695], ["H", 0.8573, 0.9227, 0.2275], ["H", 0.5733, 0.4558, 0.2487], ["H", 0.6688, 0.2658, 0.251], ["H", 0.1641, 0.7087, 0.2066], ["H", 0.0129, 0.281, 0.864], ["H", 0.2033, 0.6994, 0.914], ["H", 0.6908, 0.4349, 0.9047], ["H", 0.1192, 0.8913, 0.9039]]}, "structure_after_r2scan": {"lattice_angstrom": [[11.0, 0.0, 0.0], [-5.5, 9.526, 0.0], [0.0, 0.0, 23.292]], "sites_fractional": [["Mo", 0.1993, 0.6851, 0.0689], ["S", 0.8675, 0.3525, 0.0018], ["S", 0.8679, 0.3539, 0.1362], ["Mo", 0.3686, 0.0206, 0.0692], ["S", 0.0332, 0.6847, 0.0008], ["S", 0.0316, 0.687, 0.1342], ["Mo", 0.2017, 0.1871, 0.069], ["S", 0.8671, 0.8534, 0.0001], ["S", 0.8712, 0.8541, 0.1335], ["Mo", 0.3675, 0.5202, 0.0695], ["S", 0.0361, 0.1884, 0.0014], ["S", 0.0343, 0.186, 0.1358], ["Mo", 0.5348, 0.8525, 0.0684], ["S", 0.2012, 0.5196, 0.0025], ["S", 0.2004, 0.5198, 0.1367], ["Mo", 0.5348, 0.3526, 0.07], ["S", 0.204, 0.0226, 0.0013], ["S", 0.2, 0.0186, 0.1355], ["Mo", 0.7013, 0.6876, 0.0685], ["S", 0.3701, 0.3538, 0.0029], ["S", 0.3673, 0.3532, 0.1368], ["Mo", 0.8686, 0.0204, 0.068], ["S", 0.533, 0.6852, 0.0014], ["S", 0.5357, 0.6875, 0.136], ["Mo", 0.7008, 0.1861, 0.0693], ["S", 0.3672, 0.8529, 0.0018], ["S", 0.3682, 0.8526, 0.1352], ["Mo", 0.8675, 0.5197, 0.0685], ["S", 0.5348, 0.1866, 0.0026], ["S", 0.5348, 0.186, 0.1371], ["Mo", 0.0351, 0.8534, 0.0668], ["S", 0.7005, 0.52, 0.0029], ["S", 0.7022, 0.5217, 0.1363], ["Mo", 0.0349, 0.3538, 0.0692], ["S", 0.7009, 0.0203, 0.0015], ["S", 0.7016, 0.0188, 0.1359], ["Sc", 0.9962, 0.1587, 0.6523], ["Y", 0.3132, 0.7197, 0.4304], ["O", 0.6507, 0.756, 0.6163], ["Sc", 0.8938, 0.1172, 0.515], ["Sc", 0.4679, 0.5806, 0.7595], ["O", 0.1517, 0.7026, 0.2424], ["O", 0.109, 0.5261, 0.4549], ["O", 0.6802, 0.1513, 0.6506], ["O", 0.284, 0.5639, 0.5644], ["O", 0.2962, 0.4555, 0.9029], ["Y", 0.559, 0.8325, 0.2704], ["Sc", 0.0282, 0.6637, 0.8249], ["O", 0.8482, 0.4492, 0.7029], ["O", 0.8699, 0.0785, 0.7377], ["O", 0.3728, 0.947, 0.7719], ["Sc", 0.7318, 0.2814, 0.4691], ["O", 0.5739, 0.5705, 0.837], ["O", 0.4191, 0.7086, 0.8029], ["O", 0.1204, 0.8702, 0.8645], ["O", 0.997, 0.0011, 0.5239], ["Y", 0.4893, 0.2761, 0.5843], ["Sc", 0.8709, 0.8574, 0.59], ["O", 0.2293, 0.1024, 0.4523], ["O", 0.5664, 0.2418, 0.401], ["Sc", 0.4232, 0.2926, 0.4312], ["Sc", 0.1954, 0.2028, 0.5217], ["O", 0.992, 0.7397, 0.4611], ["O", 0.2087, 0.7957, 0.6714], ["O", 0.77, 0.852, 0.251], ["O", 0.5202, 0.7546, 0.4693], ["O", 0.3089, 0.0517, 0.3399], ["Sc", 0.9782, 0.5768, 0.4111], ["O", 0.7199, 0.0622, 0.4693], ["Sc", 0.455, 0.5316, 0.339], ["O", 0.4183, 0.1645, 0.6777], ["Sc", 0.8249, 0.781, 0.3255], ["O", 0.7506, 0.6889, 0.5274], ["Sc", 0.9876, 0.6463, 0.6903], ["Sc", 0.7753, 0.6646, 0.4434], ["O", 0.1093, 0.2787, 0.5805], ["Sc", 0.635, 0.9374, 0.6307], ["Sc", 0.0808, 0.4251, 0.5306], ["Sc", 0.346, 0.2685, 0.7356], ["O", 0.9601, 0.7556, 0.7581], ["Sc", 0.232, 0.5227, 0.8408], ["O", 0.0292, 0.8959, 0.3095], ["O", 0.822, 0.5347, 0.8295], ["O", 0.8684, 0.2893, 0.5367], ["O", 0.4149, 0.2281, 0.8143], ["O", 0.6019, 0.7409, 0.3437], ["Sc", 0.7636, 0.6815, 0.8036], ["O", 0.6751, 0.2085, 0.7782], ["O", 0.2912, 0.3167, 0.374], ["Sc", 0.2113, 0.5899, 0.2976], ["O", 0.3014, 0.5607, 0.3722], ["O", 0.714, 0.4279, 0.5943], ["O", 0.0649, 0.8165, 0.5776], ["Sc", 0.832, 0.3443, 0.6229], ["O", 0.159, 0.7062, 0.3606], ["O", 0.052, 0.4058, 0.314], ["Y", 0.5135, 0.6207, 0.5412], ["Y", 0.6687, 0.9109, 0.7817], ["O", 0.8421, 0.3563, 0.3897], ["O", 0.9988, 0.3354, 0.6692], ["O", 0.9874, 0.9642, 0.6644], ["Sc", 0.501, 0.0622, 0.3448], ["O", 0.84, 0.6151, 0.3606], ["Y", 0.9047, 0.312, 0.7519], ["O", 0.5513, 0.1758, 0.5155], ["O", 0.0793, 0.272, 0.4733], ["O", 0.2842, 0.8493, 0.5004], ["O", 0.0234, 0.3583, 0.8341], ["O", 0.0168, 0.5441, 0.5882], ["O", 0.8331, 0.8811, 0.8222], ["O", 0.4064, 0.3643, 0.5104], ["Sc", 0.5398, 0.0952, 0.7144], ["O", 0.8518, 0.679, 0.6398], ["Sc", 0.2661, 0.4379, 0.6376], ["O", 0.5407, 0.9057, 0.7085], ["O", 0.2061, 0.2508, 0.6783], ["O", 0.8312, 0.0315, 0.5955], ["Sc", 0.1326, 0.3664, 0.3935], ["O", 0.1561, 0.6375, 0.8839], ["Sc", 0.1339, 0.9148, 0.502], ["O", 0.5816, 0.4717, 0.2895], ["Sc", 0.3213, 0.7525, 0.7343], ["O", 0.5617, 0.4455, 0.7347], ["O", 0.9855, 0.1695, 0.3643], ["O", 0.4642, 0.465, 0.6202], ["Sc", 0.198, 0.8621, 0.3046], ["O", 0.4769, 0.9363, 0.4114], ["O", 0.8024, 0.4896, 0.4745], ["Sc", 0.6827, 0.4132, 0.3511], ["O", 0.6722, 0.7305, 0.7357], ["Y", 0.1257, 0.0791, 0.3685], ["Sc", 0.8763, 0.6007, 0.5534], ["O", 0.5833, 0.3526, 0.8915], ["Sc", 0.6527, 0.5896, 0.6625], ["O", 0.5771, 0.496, 0.4037], ["O", 0.1155, 0.6077, 0.7649], ["O", 0.828, 0.8548, 0.4046], ["O", 0.4052, 0.8981, 0.287], ["O", 0.2681, 0.0984, 0.571], ["Y", 0.2399, 0.7398, 0.5836], ["Sc", 0.6369, 0.3622, 0.8038], ["O", 0.3109, 0.4025, 0.7925], ["Sc", 0.6612, 0.9017, 0.4064], ["O", 0.6783, 0.2588, 0.2923], ["Sc", 0.8585, 0.231, 0.3306], ["O", 0.3916, 0.6096, 0.266], ["O", 0.6833, 0.0269, 0.3334], ["Sc", 0.2829, 0.0223, 0.8162], ["O", 0.1785, 0.0561, 0.7556], ["Sc", 0.5055, 0.9799, 0.5008], ["Sc", 0.4182, 0.3966, 0.8675], ["Y", 0.1975, 0.9944, 0.6521], ["O", 0.4781, 0.8857, 0.579], ["Sc", 0.9687, 0.9549, 0.7519], ["O", 0.3436, 0.595, 0.6949], ["H", 0.8539, 0.9126, 0.2298], ["H", 0.572, 0.457, 0.2487], ["H", 0.6561, 0.2587, 0.2523], ["H", 0.2262, 0.745, 0.2145], ["H", 0.0029, 0.2937, 0.8654], ["H", 0.2132, 0.7147, 0.9089], ["H", 0.6655, 0.4284, 0.9092], ["H", 0.0689, 0.8859, 0.8942]]}, "definitions": "The barrier for holes is the channel's valence edge less the insulator's, and that for electrons is the insulator's conduction edge less the channel's. By our own rule, the glass's valence edge passes over one filled level for every 20 anions, which in oxides usually puts it 0.2 to 0.7 eV under the highest, and with nitrogen can put it further. Its conduction edge passes over up to as many empty levels that are spread over fewer than ten atoms.", "notes_on_the_results": {"caveats": ["The barriers rest on the dipoles of the film's faces, which the potential and the assumed amount of hydrogen set, and the standard errors leave that out. The potential feels no long-range field, and nothing keeps a film unpolarised. So a stack's barriers are for the film's middle, between faces whose own can differ by up to 1 eV in the stacks that count. An insulator that is grown on a sheet may meet it quite differently, and its screening of the sheet's gap isn't included."]}, "run_times": ["r²SCAN and HSE06 on the channel in our DFT code, 2 runs (3 to 12 atoms): 8 to 30 s each on 16 vCPUs (AMD EPYC, Intel Xeon).", "melt and quench of the film with PET-MAD, 16 runs (127 atoms): 1,062 to 2,477 s each on 4 vCPUs (AMD EPYC, Intel Xeon).", "relaxation of the sheet on the film with PET-MAD and D3, 16 runs (163 atoms): 277 to 875 s each on 4 vCPUs (AMD EPYC, Intel Xeon).", "r²SCAN+rVV10 relaxation of the stack in our DFT code, 16 runs (163 atoms): 62 to 233 s each on 16 vCPUs (AMD EPYC, Intel Xeon).", "melt, quench and vibrations of the glass with PET-MAD, on its energy's gradient, 6 runs (100 atoms): 3,482 to 4,461 s each on 4 vCPUs (AMD EPYC).", "r²SCAN relaxation of the glass in our DFT code, 6 runs (100 atoms): 92 to 617 s each on 16 vCPUs (AMD EPYC, Intel Xeon).", "levels of the glass in our DFT code, once with HSE06 and twice with dielectric-dependent PBE0, 6 runs (100 atoms): 216 to 330 s each on 16 vCPUs (AMD EPYC, Intel Xeon)."]}